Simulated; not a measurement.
{"fragment": "CH2OH", "formula": "CH3O", "covered_by": "(EtCp)*, 3 in the cell, or 1.9 a nm²", "abbreviations": {"EtCp": "ethylcyclopentadienyl, C7H9"}, "face": "Ir(111)", "about": "Part of a network of reactions for the thermal atomic layer deposition of Ir on itself. The slab was cut from the crystal at rev-vdW-DF2's lattice (a = 3.859 Å), and is 11.1 Å thick, with its lowest 67% of atoms held. In rev-vdW-DF2's tests of this slab with Cl, CO and an adatom, a finer k-mesh than the energies' moved an energy of adsorption by up to 0.02 eV (1.0%), a wider cell (where the site was the same) by 0.05 eV (2.3%), and more held layers by 0.06 eV (2.9%), where the percentages are of those energies' mean size.", "method": "Plane-wave PAW DFT in our DFT code. rev-vdW-DF2 made the structures and vibrations, from starts that learned potentials proposed, and r²SCAN+rVV10, optB88-vdW and RPBE are single points on those structures. optB88-vdW is close kin to rev-vdW-DF2, so their agreement shows little. RPBE has no dispersion, so it binds large fragments too weakly, to the slab and to each other. A star marks what is adsorbed. Energies are electronic, with no zero-point energy unless they say so. PET-MAD ran with D3 dispersion. The slab is Ir150, with its lowest 100 atoms held, in a cell of 1.61 nm² by 30 Å, with a dipole correction. Its k-mesh is 2×2 shifted for structures and 3×3 shifted for energies, which are extrapolated from a Gaussian smearing of 0.2 eV. Each energy had a search for lower electronic states. rev-vdW-DF2's also tested for a magnet, and the other methods have spin only where it found one. In a bond or a structure the slab's atoms are marked (s) and the layer's (l), and z is from the slab's highest atom under the layer alone. Atoms count as bonded within 1.22 times the sum of their covalent radii plus 0.1 Å, and hollows of different stacking aren't told apart. Wavenumbers are with the slab held still, so by the reduced mass the stretch of a bond to one of its atoms is too low, by up to about half where that atom is much the lighter. The layer is held still too, so the stretch of a heavy atom's bond to one of its light atoms can be several times too low. The layer's copies are spectators, and whatever the equation names is added to them. Every structure has that same count, which stay whole on the slab but are arranged anew, and its energy is taken against the layer alone, as its own search arranged it, which needn't be the lowest way. What is added can squeeze the spectators into the rest of a small cell, which can cost more than on a wide face at this coverage. Only a metal atom that is added, bare or in a complex, may bond to spectators, and not if one of its ligands is their like. Any other bond to one counts as another species, and so as another step. Whether such a layer would form, or last at a process's temperature, isn't tested here.", "the_layer_alone_in_rev-vdW-DF2": {"copies_by_their_bonds": {"C to 1 Ir (×5)": 3}}, "known_errors": ["Against 9 binding energies of H, O and small molecules on Ru, Rh and Ir, derived from measurements, the mean absolute error was 0.33 eV (29% of the mean size) in rev-vdW-DF2, 0.49 (43%) in r²SCAN+rVV10, 0.33 (29%) in optB88-vdW and 0.29 (25%) in RPBE. In rev-vdW-DF2, all of them were too strong. RPBE's error is mostly that of NH₃ and two alkanes, which it binds too weakly or not at all. In rev-vdW-DF2, 7 differences between them of over 0.2 eV (0.61 on average) were 25% off, and 100% had the right sign. So rev-vdW-DF2 missed our pass mark (0.2 eV and 25%, with differences under 50% off and 85% right in sign). Trends between faces are barely tested. No measured case had a halogen, a precursor or a large ligand, or was on Mo or a compound.", "That check is of clean faces. Among spectators only two values were checked, water's binding among O on Ru and CO's barrier to burning among O on Rh (with 0.44 of a layer, against the measured 0.5), and the mean absolute error was 0.18 eV (20% of the mean size) in rev-vdW-DF2, 0.33 (37%) in r²SCAN+rVV10, 0.18 (21%) in optB88-vdW and 0.27 (30%) in RPBE. These are too few for a pass.", "A lower arrangement may exist. A fragment that is no step's reactant has seldom had such a start.", "Of 161 random states and tops on covered faces, a search twice as long from another seed found one lower by over 0.1 eV for 29 (18%), by 1.12 eV at most, and only a higher one for 25. It found one for 1 of the 2 that had none.", "In 14 random cases with no spin in the narrower cells, VASP's r²SCAN+rVV10 gave the saddles' heights over their two ends within 0.008 eV of this program's on average (1.0% of their mean size), and 0.04 eV at worst."], "search": "The learned potential PET-MAD relaxed 73 starts, and then 48 changes to the lowest. Some were set aside, as it bonded to a spectator (7 starts); a spectator broke up (5 starts); it broke up (2 starts). Another learned potential relaxed the lowest again. DFT relaxed 4 of the proposed structures.", "reaction": "CH4(g) + H2O(g) → CH2OH* + 1.5 H2(g)", "its_energy_eV": {"covered": {"rev-vdW-DF2": 0.93, "r²SCAN+rVV10": 0.92, "optB88-vdW": 0.89, "RPBE": 1.69, "range": "0.80 eV, 72% of their mean size (0.04 eV without RPBE)", "signs": "agree"}, "clean": {"rev-vdW-DF2": 0.74, "r²SCAN+rVV10": 0.68, "optB88-vdW": 0.73, "RPBE": 1.61}}, "rise_from_the_clean_face_eV": {"rev-vdW-DF2": 0.19, "r²SCAN+rVV10": 0.24, "optB88-vdW": 0.15, "RPBE": 0.08, "range": "0.16 eV, 97% of their mean size (0.09 eV without RPBE)", "signs": "agree"}, "in_rev-vdW-DF2": {"bonded": "C to 1 Ir", "bonded_on_the_clean_face": "C to 1 Ir; O to 1 Ir", "bonds_to_the_slab_Å": {"C1–Ir(s)": [2.09]}, "own_bonds_Å": {"C1–H2": 1.1, "C1–H3": 1.1, "C1–O4": 1.47, "O4–H5": 0.99}, "bader_charge_e": -0.16, "bader_charges_e": {"C1": 0.28, "H2": 0.01, "H3": 0.02, "O4": -1.01, "H5": 0.54}, "work_function_eV": {"the_layer_alone": 3.85, "with_it": 3.88}, "wavenumbers_cm-1": "104 130 178 287 536 605 715 810 1071 1153 1300 1395 2937 3007 3354", "to_the_nearest_spectators_Å": ["O4–H(l) 2.50", "H2–H(l) 2.52", "O4–H(l) 3.06"], "structure_Å": "C1 0.00 0.00 1.91; H2 0.16 -0.99 2.36; H3 0.55 0.77 2.47; O4 -1.44 0.25 2.06; H5 -1.55 1.23 1.95; Ir(s) 0.53 0.04 -0.11; H(l) -3.87 0.74 2.46; H(l) 1.16 -3.30 2.52; H(l) -3.50 -1.96 2.49"}, "notes": ["Some of the clean face's values are from a cell of another width."], "run_times": ["a search for a fragment's layers with the learned potential PET-MAD (262 atoms): 4,219 s on 16 vCPUs (AMD EPYC).", "anneals by molecular dynamics, and relaxations with a learned potential, and not DFT (198 atoms): 129 s on one shared H100.", "relaxations with a learned potential, and not DFT, 2 runs (198 to 203 atoms): 2 s each on one shared H100.", "rev-vdW-DF2 relaxation of a slab in our DFT code, 8 runs (198 to 203 atoms): 288 to 1,044 s each on 16 vCPUs (AMD EPYC, Intel Xeon).", "a run of our DFT code that needed more memory, 2 runs (198 atoms): 354 to 375 s each on 16 vCPUs (AMD EPYC).", "rev-vdW-DF2 single point on a slab in our DFT code, with a search for lower electronic states, 4 runs (198 to 203 atoms): 718 to 1,054 s each on 32 vCPUs (AMD EPYC).", "a search for a fragment's poses with the learned potential PET-MAD (155 atoms): 432 s on 16 vCPUs (Intel Xeon).", "a search for a fragment's poses among spectators with the learned potential PET-MAD (203 atoms): 1,181 s on 16 vCPUs (Intel Xeon).", "r²SCAN+rVV10 single point on a slab in our DFT code, with a search for lower electronic states (198 atoms): 1,107 s on 16 vCPUs (AMD EPYC).", "optB88-vdW single point on a slab in our DFT code, with a search for lower electronic states (198 atoms): 340 s on 16 vCPUs (AMD EPYC).", "RPBE single point on a slab in our DFT code, with a search for lower electronic states (198 atoms): 311 s on 16 vCPUs (AMD EPYC).", "rev-vdW-DF2 single point on a slab in our DFT code, with a search for lower electronic states (198 atoms): 130 s on 16 vCPUs (AMD EPYC).", "rev-vdW-DF2 force constants of an adsorbate by finite differences in our DFT code (203 atoms): 2,133 s on 16 vCPUs (AMD EPYC).", "r²SCAN+rVV10 single point on a slab in our DFT code, with a search for lower electronic states (203 atoms): 402 s on 32 vCPUs (AMD EPYC).", "optB88-vdW single point on a slab in our DFT code, with a search for lower electronic states (203 atoms): 146 s on 32 vCPUs (AMD EPYC).", "RPBE single point on a slab in our DFT code, with a search for lower electronic states (203 atoms): 146 s on 32 vCPUs (AMD EPYC)."]}